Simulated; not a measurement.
{"formula": "C14H14O3P2S", "space_group": "P-1", "property": "refractive index and optical absorption", "method": {"name": "r²SCAN+rVV10 by independent particles, moved to HSE06's gap, without excitons, local fields, phonons or spin–orbit coupling", "program": "dft", "known_error": "In our tests on three crystals of molecules or rare-gas atoms the refractive index was 6 to 9% too high, partly because their relaxed cells are denser than the measured ones."}, "notes": ["Local fields, which are strong in a molecule or a molecular ion, would lower the index most along its bonds, and can halve the birefringence, though they hardly changed a carbonate's.", "The onsets rest on HSE06's gap, which is too narrow in such crystals, and leave out excitons, which lower a real edge and so take back much of that error, or reverse it. In our two tests, that gap lay 0.3 and 0.4 eV above the measured edge of absorption.", "Coordinates of k are in the reciprocal axes of the conventional cell.", "The remaining notes are on the crystal's structure and ground state.", "In a crystal of molecules, the gap in r²SCAN+rVV10 was typically 35 to 45% narrower than by G₀W₀ in our tests."], "caution": "The crystal's structure or ground state is in some doubt; see the notes after the results.", "values": {"refractive_index_at_long_wavelengths": 1.77, "electronic_permittivity": 3.14, "refractive_index_at_589_nm": 1.81, "refractive_index_at_589_nm_by_polarisation": {"at 48° from b": 1.69, "at 28° from c": 1.85, "at 22° from a": 1.89}, "birefringence_at_long_wavelengths": 0.183, "birefringence_at_589_nm": 0.204, "abbe_number": 27, "onset_of_direct_absorption_at_1_per_μm_eV": 4.39, "onset_above_band_gap_eV": 0.05, "onset_of_direct_absorption_at_10_per_μm_eV": 5.23, "direct_absorption_at_589_nm_per_μm": 0, "efficiency_of_an_ideal_solar_cell_0.5_μm_thick_by_direct_absorption_percent": 0.0}, "structure": {"cell": {"a": 8.971, "b": 9.307, "c": 10.901, "alpha": 113.89, "beta": 93.66, "gamma": 118.33}, "sites": [["C", "2i", -0.0379, 0.2864, 0.2233], ["C", "2i", 0.0963, 0.8876, 0.8919], ["C", "2i", 0.1093, 0.6127, 0.785], ["C", "2i", 0.1603, 0.1203, 0.6839], ["C", "2i", 0.225, 0.9612, 1.0162], ["C", "2i", 0.1792, 0.3651, 0.9421], ["C", "2i", 0.2379, 0.6859, 0.9103], ["C", "2i", 0.2953, 0.8603, 1.0262], ["C", "2i", 0.2997, 0.7678, 0.5387], ["C", "2i", 0.3125, 0.7661, 0.4116], ["C", "2i", 0.4442, 0.2767, 0.57], ["C", "2i", 0.4547, 0.2713, 0.441], ["C", "2i", 0.4159, 0.7493, 0.6122], ["C", "2i", 0.4393, 0.7426, 0.3563], ["H", "2i", -0.042, 0.0333, 0.1165], ["H", "2i", 0.0698, 0.4811, 0.6934], ["H", "2i", 0.0608, 0.3417, 0.3206], ["H", "2i", 0.0755, -0.0193, 0.5903], ["H", "2i", 0.1081, 0.406, 0.0125], ["H", "2i", 0.2716, 0.0979, 0.105], ["H", "2i", 0.1978, 0.7823, 0.5799], ["H", "2i", 0.2231, 0.7832, 0.3558], ["H", "2i", 0.2553, 0.1205, 0.7521], ["H", "2i", 0.2552, 0.3264, -0.0109], ["H", "2i", 0.3625, 0.2853, 0.3849], ["H", "2i", 0.3968, 0.9166, 0.1219], ["H", "2i", 0.4042, 0.7489, 0.7103], ["H", "2i", 0.4491, 0.7398, 0.2568], ["P", "2i", 0.2722, 0.2954, 0.6327], ["P", "2i", 0.3396, 0.5685, 0.9313], ["O", "2i", 0.1514, 0.2964, 0.5346], ["O", "2i", 0.3803, 0.4881, 0.785], ["O", "2i", 0.5054, 0.6965, 0.0534], ["S", "2i", 0.0123, 0.1647, 0.7755]], "relaxed_in": "r²SCAN+rVV10", "starting_structure": "a measured one from the Crystallography Open Database"}, "ground_state": {"method": "r²SCAN+rVV10", "program": "dft", "energy_above_hull_meV_per_atom": 138, "magnetic_order": "none"}, "notes_on_the_results": {"notes": ["Every transition is moved up by 0.91 eV, which makes the least direct gap 4.37 eV, as in HSE06. The band gap in HSE06 is 4.34 eV, and without phonons nothing is absorbed between the two.", "The transition across r²SCAN+rVV10's least direct gap, at a point near k = (0.34, 0.21, −0.15), is weak: its Kane energy 2|p|²/m is 0.12 eV, as a mean over polarisations. The first transition at that point whose mean Kane energy is 1 eV or more lies 1.12 eV higher.", "Some polarisation reaches 1 per μm at 4.37 eV, and at 4.54 eV all of them do, a spread of 0.17 eV. The first polarisation lies at 38° from c and the last at 63° from c, 82° apart.", "Up to 11 eV, the mean ε₂, smoothed by 0.1 eV, has peaks of 0.43 at 4.8 eV, 4.5 at 6.1 eV and 1.2 at 7.7 eV.", "The remaining notes are on the crystal's structure and ground state.", "The crystal's relaxation moved far from the starting structure.", "Its volume ends 6% smaller than in the measured structure from which it began. The calculation leaves out thermal and zero-point expansion."]}, "run_times": {"this_property": ["HSE06 single point with band energies (68 atoms, 12 k-points, bands at 8 k-points): 86 s on 32 vCPUs (Intel Xeon).", "r²SCAN+rVV10 single point with independent-particle optics (68 atoms, 36 k-points, 270 bands, k·p interpolation between the k-points): 34 s on 16 vCPUs (AMD EPYC).", "r²SCAN+rVV10 single point with independent-particle optics (68 atoms, 36 k-points, 1 k-point for the optics, 96 empty bands): 55 s on 16 vCPUs (Intel Xeon).", "Together these used 70 vCPU-minutes."]}}